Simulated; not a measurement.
{"step": "CH3C(CH2)OH* → CH3C(CH)OH* + H*", "face": "MnP-type RhSi(011)", "about": "Part of a network of reactions for the thermal atomic layer deposition of RhSi on itself. The slab was cut from the crystal at rev-vdW-DF2's lattice (a = 5.570, b = 3.107, c = 6.393 Å), and is 7.0 Å thick, with its lowest 50% of atoms held and Si outermost. In rev-vdW-DF2 it had the lowest surface energy of 38 endings of 9 low-index faces that aren't polar, each in its smallest cell, at chemical potentials midway between those of the film's equilibria with its two neighbouring solids. In rev-vdW-DF2's tests of this slab with Cl, CO and an adatom, a finer k-mesh than the energies' moved an energy of adsorption by up to 0.02 eV (1.2%), and more held layers by 0.05 eV (3.8%), where the percentages are of those energies' mean size. The film is taken to be this form of the crystal, though it may grow in another, or be amorphous.", "method": "Plane-wave PAW DFT in our DFT code. rev-vdW-DF2 made the structures and vibrations, from starts that learned potentials proposed, and r²SCAN+rVV10, optB88-vdW and RPBE are single points on those structures. optB88-vdW is close kin to rev-vdW-DF2, so their agreement shows little, and RPBE has no dispersion, so it binds large fragments too weakly. A star marks what is adsorbed. Each fragment is alone in its cell on a clean face, where a film that grows is crowded and rough. Energies are electronic, with no zero-point energy unless they say so. The slab is Rh48Si48, with its lowest 48 atoms held, in a cell of 1.58 nm² by 25 Å, with a dipole correction. Its k-mesh is 2×2 shifted for structures and 2×2 shifted for energies, which are extrapolated from a Gaussian smearing of 0.2 eV. Each energy had a search for lower electronic states. rev-vdW-DF2's also tested for a magnet, and the other methods have spin only where it found one. Wavenumbers are with the slab held still, so by the reduced mass the stretch of a bond to one of its atoms is too low, by up to about half where that atom is much the lighter. Reactants and products are each at their lowest found, and apart, from runs that aren't among those timed here. Free molecules and solids were relaxed in rev-vdW-DF2 too, in cells and meshes of their own, and each method has one cutoff for them and the slab. Atoms count as bonded within 1.22 times the sum of their covalent radii plus 0.1 Å, and hollows of different stacking aren't told apart.", "search": "The learned potential PET-MAD began 18 scans and 40 guesses with the bonds half made, and refined the lowest, which it also tried at 24 other places. Another learned potential climbed from 32 copies of the lowest tops. DFT tried 4 of the lowest paths, and a lower one may exist. Moves between sites and conformers are taken to be faster than the step. One calculator jumped between all these structures, which is the likely cause of any warning on its trajectory's energy.", "known_errors": ["Against 15 barriers of small molecules on Ru, Rh, Ir and NiAl, derived from measurements (three are those of functionals that match molecular beams, one of them RPBE), the mean absolute error was 0.41 eV (46% of the mean size) in rev-vdW-DF2, 0.50 (55%) in r²SCAN+rVV10, 0.35 (39%) in optB88-vdW and 0.16 (18%) in RPBE. On average rev-vdW-DF2 put the 7 from the gas 0.56 eV (77%) too low, the 5 splittings on the surface 0.29 eV (31%) too low and the 3 recombinations 0.28 eV (22%) too high. In rev-vdW-DF2, 29 differences between them of over 0.2 eV (0.87 on average) were 58% off, and 86% had the right sign. So rev-vdW-DF2 missed our pass mark (0.2 eV and 25%, with differences under 50% off and 85% right in sign). RPBE met it. Trends between faces are barely tested. No measured case had a halogen, a precursor or a large ligand, or was on Mo or a silicide.", "A random 162 steps were searched again on PET-MAD alone, about three times as hard and from another seed. In rev-vdW-DF2 its top was over 0.1 eV lower (about 14% of a typical barrier) in 24, and that much higher in 11. Only 10 of the lower ones were converged saddles that lead to the products, and those were at most 0.5 eV lower.", "As a test of the program alone, VASP made r²SCAN+rVV10 single points on the same structures for 1099 steps of smaller fragments without spin. Its barriers differed from our DFT code's by a mean 0.004 eV (0.6% of their mean size), and by at most 0.03."], "outcome": "The top is a saddle that was converged on DFT's forces, with a negative curvature along its mode. DFT relaxations from its two sides gave the structures before and after it. Those could stop at 0.05 eV/Å, so either may be a shelf and no true minimum.", "top_above_the_reactants_eV": {"rev-vdW-DF2": 0.67, "r²SCAN+rVV10": 0.73, "optB88-vdW": 0.72, "RPBE": 0.59, "range": "0.14 eV, 21% of their mean size (0.06 eV without RPBE)"}, "top_above_the_free_molecule_eV": {"rev-vdW-DF2": -0.43, "r²SCAN+rVV10": -0.55, "optB88-vdW": -0.39, "RPBE": 0.33, "range": "0.88 eV, 207% of their mean size (0.16 eV without RPBE)", "signs": "differ, but only by RPBE's"}, "reaction_energy_eV": {"rev-vdW-DF2": 0.03, "r²SCAN+rVV10": 0.01, "optB88-vdW": -0.05, "RPBE": -0.2, "range": "0.23 eV, of values near zero (0.08 eV without RPBE)", "signs": "too near zero to tell"}, "rates": {"about": "By transition-state theory, at kT/h over the highest in free energy of the top and the two sides, with no tunnelling, diffusion or count of equivalent paths. Where two fragments meet, a constant is per site, and is to be multiplied by both coverages. The adsorbate's atoms vibrate harmonically on a rigid slab, with imaginary modes and those under 50 cm⁻¹ raised to that, which understates the entropy of what is loosely bound.", "°C": [200, 300, 400], "forward": {"rev-vdW-DF2_zero_point_change_to_the_top_eV": -0.16, "rev-vdW-DF2_prefactor_over_the_top_at_300_°C_per_s": "5.9e+12", "log10_rate_constant_per_s": {"rev-vdW-DF2": [7.2, 8.2, 9.0], "r²SCAN+rVV10": [6.6, 7.8, 8.6], "optB88-vdW": [6.7, 7.8, 8.6], "RPBE": [8.1, 9.0, 9.6], "range": [1.5, 1.2, 1.0], "range_without_RPBE": [0.6, 0.4, 0.4]}}, "backward": {"rev-vdW-DF2_zero_point_change_to_the_top_eV": -0.08, "rev-vdW-DF2_prefactor_over_the_top_at_300_°C_per_s": "6.2e+12", "log10_rate_constant_per_s": {"rev-vdW-DF2": [6.8, 7.9, 8.7], "r²SCAN+rVV10": [6.0, 7.2, 8.1], "optB88-vdW": [5.4, 6.8, 7.7], "RPBE": [5.2, 6.6, 7.5], "range": [1.6, 1.3, 1.2], "range_without_RPBE": [1.4, 1.1, 1.0]}}, "from_the_gas": {"about": "Of an ideal gas that is trapped at every collision, and then either leaves or takes this step, on 15 sites a nm².", "collisions_per_site_and_s_at_10_Pa": [11000.0, 9600.0, 8900.0], "log10_chance_per_collision": {"rev-vdW-DF2": [0.0, -0.1, -0.3], "r²SCAN+rVV10": [0.0, 0.0, 0.0], "optB88-vdW": [0.0, -0.2, -0.5], "RPBE": [-6.5, -6.1, -5.7], "range": [6.5, 6.1, 5.7], "range_without_RPBE": [0.0, 0.2, 0.5]}}}, "in_rev-vdW-DF2": {"apart": {"CH3C(CH2)OH*": "C to 1 Si", "CH3C(CH)OH*": "C to 1 Si", "H*": "H to 1 Si"}, "along_the_path": {"before": {"eV_against_the_top_on_the_structures_mesh": -0.62, "parting_C1–H3_Å": 1.1, "bonded": "C to 1 Si"}, "top": {"eV_against_the_top_on_the_structures_mesh": 0.0, "parting_C1–H3_Å": 1.52, "bonded": "C to 1 Si; H to 1 Rh"}, "after": {"eV_against_the_top_on_the_structures_mesh": -0.6, "parting_C1–H3_Å": 3.3, "bonded": "C to 1 Si; H to 2 Rh"}}, "at_the_top": {"bonds_to_the_slab_Å": {"C1–Si(s)": [1.89], "H3–Rh(s)": [1.76]}, "own_bonds_Å": {"C1–C4": 1.39, "C4–C5": 1.49, "C4–O9": 1.33}, "bader_charge_e": -0.47, "bader_charges_e": {"C1": -0.7, "C4": 0.6, "C5": 0.04, "O9": -1.1}, "work_function_eV": {"clean": 4.84, "with_it": 4.42}, "d_band_centre_of_the_bonded_atoms_when_clean_eV": -2.07, "largest_move_of_a_slab_atom_Å": 0.21, "wavenumbers_cm-1": "666i 50 61 100 126 177 265 291 495 535 650 683 688 895 935 985 999 1042 1112 1239 1344 1370 1415 1419 1501 2935 2950 2995 3042 3060", "structure_Å": "C1 0.00 0.00 1.96; H2 -0.90 -0.35 2.48; H3 0.13 -1.16 0.98; C4 1.13 0.13 2.76; C5 1.21 -0.35 4.17; H6 0.22 -0.64 4.55; H7 1.65 0.42 4.82; H8 1.87 -1.23 4.22; O9 2.28 0.65 2.34; H10 2.20 0.98 1.39; Si(s) -0.27 0.66 0.21; Rh(s) -0.46 -1.75 -0.57"}}, "notes": ["No barrier was sought between the gas and its adsorbed state."], "run_times": ["a search for a fragment's poses with the learned potential PET-MAD (106 atoms): 700 s on 16 vCPUs (Intel Xeon).", "a search for a step's saddles with the learned potential PET-MAD (106 atoms): 1,554 s on 16 vCPUs (AMD EPYC).", "rev-vdW-DF2 search for a saddle and its ends in our DFT code, with the learned potential PET-MAD choosing the steps, 2 runs (106 atoms): 1,425 to 1,827 s each on 16 vCPUs (AMD EPYC, Intel Xeon).", "rev-vdW-DF2 relaxation of a slab in our DFT code (96 atoms): 34 s on 16 vCPUs (AMD EPYC).", "rev-vdW-DF2 single point on a slab in our DFT code, with a search for lower electronic states, 3 runs (96 to 106 atoms): 30 to 392 s each on 16 vCPUs (AMD EPYC).", "r²SCAN+rVV10 single point on a slab in our DFT code, with a search for lower electronic states, 2 runs (96 to 106 atoms): 138 to 219 s each on 16 vCPUs (AMD EPYC).", "optB88-vdW single point on a slab in our DFT code, with a search for lower electronic states, 2 runs (96 to 106 atoms): 26 to 47 s each on 16 vCPUs (AMD EPYC).", "RPBE single point on a slab in our DFT code, with a search for lower electronic states, 2 runs (96 to 106 atoms): 19 to 35 s each on 16 vCPUs (AMD EPYC).", "searches for saddles and their ends with a learned potential, and not DFT (106 atoms): 29 s on one shared H100.", "rev-vdW-DF2 force constants of an adsorbate by finite differences in our DFT code, 2 runs (106 atoms): 696 to 1,609 s each on 16 vCPUs (AMD EPYC, Intel Xeon)."]}